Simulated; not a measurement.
{"formula": "Rh3ZnGa2", "space_group": "P-3m1", "property": "optical response and colour of a metal", "method": {"name": "r²SCAN", "program": "dft", "known_error": "In our tests on 21 metals, its reflectance near 633 nm missed the measured one by 4 percentage points in the median, but by 19 to 28 in copper, TiN and AuAl₂, and in an earlier test by 38 in VN."}, "notes": ["The spectrum is that of independent particles, without local fields or spin–orbit coupling. The free electrons' damping isn't calculated, but taken as 0.1 eV. The transitions between bands are smeared by 0.1 eV, and their lifetimes, which would smooth peaks and dips, are left out.", "A reflectance is a flat surface's at normal incidence, and the colour is that of its mirror reflection in daylight. They and ε are means over polarisations. The film is free-standing and has that mean ε, and the sunlight is AM1.5G. The sphere is far smaller than the wavelength, and a value for a range is a mean over photon energy.", "The lowest plasmon is taken as the first energy at which ε₁ rises through zero with an ε₂ under 2, or under 5 if that zero is sharp. The strongest peak of energy loss can lie far higher. Over 8 eV ε₁ often grazes zero, so the plasmon can be many eV wide, and another zero could have counted. Its energy hasn't been tested against measurement."], "caution": "The crystal's structure or ground state is in some doubt; see the notes after the results.", "values": {"unscreened_plasma_energy_of_free_electrons_eV": 5.08, "least_unscreened_plasma_energy_over_polarisations_eV": 4.7, "polarisation_of_plasmon_and_onset": "across c", "lowest_plasmon_eV": 19.17, "interband_onset_eV": null, "reflectance_percent": {"450 nm": 48, "550 nm": 49, "633 nm": 49, "650 nm": 49}, "permittivity_at_633_nm": {"ε1": 3.1, "ε2": 17}, "interband_ε2": {"0.5 eV": 13, "0.75 eV": 14, "1 eV": 16, "1.25 eV": 19, "1.5 eV": 20, "2 eV": 17, "3 eV": 13, "5 eV": 4.4}, "colour_CIELAB": {"L*": 75, "a*": -1, "b*": 1, "C*": 1}, "sunlight_absorbed_by_an_opaque_piece_percent": 46, "daylight_through_a_10_nm_film_percent": 26, "width_of_hyperbolic_range_eV": 0.0, "absorption_of_a_small_sphere_in_water_um2_per_um3": {"400 to 700 nm": 15, "700 to 1350 nm": 6.8}, "mean_interband_ε2_from_800_to_2500_nm": 17}, "structure": {"cell": {"a": 4.228, "c": 5.188}, "sites": [["Rh", "1a", 0, 0, 0], ["Rh", "2d", "1/3", "2/3", 0.3255], ["Zn", "1b", 0, 0, 0.5], ["Ga", "2d", "1/3", "2/3", 0.8232]], "relaxed_in": "r²SCAN", "starting_structure": "a guess, made by putting other elements into another crystal's structure, and relaxing or resizing it with learned potentials"}, "ground_state": {"method": "r²SCAN", "program": "dft", "energy_above_hull_meV_per_atom": 0, "magnetic_order": "none"}, "notes_on_the_results": {"notes": ["The free electrons' plasma energy is 5.08 eV (5.3 across c and 4.7 along c). The plasmon is given for light polarised across c, where the crystal conducts best. That polarisation's ε₁ first rises through zero at 1.13 eV, but with an ε₂ of 19 that is too damped to count as a plasmon. The lowest zero that is sharp, or has little loss, is the plasmon at 19.17 eV.", "Up to 8 eV, the mean ε₂ of the transitions between bands has local peaks of 20 at 1.4 eV and 9.8 at 6.0 eV. For light polarised across c, the ε₂ of the transitions between bands is already over 1 at 0.3 eV, the lowest energy that is looked at, so no onset is given. A clear window, in which it stays under 1 just above the plasmon, is looked for only where the plasmon lies under 5 eV.", "Between 0.5 and 5 eV, a small sphere of it in water absorbs with its most prominent peak at 4.47 eV, where its cross-section for each volume is 63 μm² per μm³ and ε is −0.34 + 5.8i for the polarisation that absorbs most. The sphere's plasmon needs ε₁ near −3.5 and a small ε₂.", "From 4.48 eV to 4.55 eV, ε₁ is negative for one polarisation and positive for another. But to count as hyperbolic it has to be larger in size than ε₂ in both, and no such range is 0.05 eV wide. Within that stretch it comes nearest at 4.52 eV, where ε is −0.14 + 5.6i across c and 0.15 + 5.7i along c.", "The remaining notes are on the crystal's structure and ground state.", "Learned potentials relaxed some other structures of this formula and put them higher, and DFT didn't calculate them, so one may still be lower."]}, "run_times": {"this_property": ["r²SCAN single point with independent-particle optics (6 atoms, 900 k-points, 86 bands, k·p interpolation between the k-points): 71 s on 4 vCPUs (AMD EPYC)."]}}